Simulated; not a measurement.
{"formula": "RbLiTlCl3", "space_group": "P2_1/m", "property": "electric field gradients and quadrupole couplings", "method": {"name": "r²SCAN+rVV10", "program": "dft", "known_error": "In our tests on 74 crystals, 83 quadrupole couplings of various elements lay typically 10% from the measured ones, and within 25% four times in five, though small ones can be far off."}, "notes": ["The gradients are for atoms at rest. Vzz is the tensor's principal value of largest size. A coupling is the size of eQVzz/h, for the isotope's tabulated quadrupole moment Q (Stone, IAEA, INDC(NDS)-0833, 2021). A site's number counts its element's sites in the structure's order.", "Spin–orbit coupling is left out, which can move the gradients at and beside Tl. In our tests it moved some heavy elements' by next to nothing, and Bi's in Bi₂Se₃ by over half.", "We haven't compared a gradient at Tl with measurement, so the known error doesn't cover it.", "The remaining notes are on the crystal's structure and ground state.", "Without spin–orbit coupling, the gap in r²SCAN+rVV10 of a halide of Tl or Pb is typically about 10% too narrow.", "With spin–orbit coupling a gap in r²SCAN+rVV10 is usually too narrow, so it needn't be nearer the real one than the gap without."], "values": {"sites": {"Rb": {"Vzz_1e21_V_per_m2": -2.21, "asymmetry": 0.4, "isotope": "87Rb", "quadrupole_coupling_size_MHz": 7.12, "highest_NQR_line_MHz": 3.65}, "Li": {"Vzz_1e21_V_per_m2": 0.068, "asymmetry": 0.7, "isotope": "7Li", "quadrupole_coupling_size_MHz": 0.066, "highest_NQR_line_MHz": 0.036}, "Tl": {"Vzz_1e21_V_per_m2": -6.97, "asymmetry": 0.59}, "Cl1": {"Vzz_1e21_V_per_m2": 2.54, "asymmetry": 0.26, "Vzz_axis": "along b", "isotope": "35Cl", "quadrupole_coupling_size_MHz": 5.01, "highest_NQR_line_MHz": 2.53}, "Cl2": {"Vzz_1e21_V_per_m2": -1.52, "asymmetry": 0.6, "Vzz_axis": "along b", "isotope": "35Cl", "quadrupole_coupling_size_MHz": 3.01, "highest_NQR_line_MHz": 1.59}, "Cl3": {"Vzz_1e21_V_per_m2": 1.54, "asymmetry": 0.72, "Vzz_axis": "at 23° to its shortest bond (to Tl)", "isotope": "35Cl", "quadrupole_coupling_size_MHz": 3.05, "highest_NQR_line_MHz": 1.65}}}, "structure": {"cell": {"a": 9.321, "b": 4.16, "c": 9.667, "beta": 94.65}, "sites": [["Rb", "2e", 0.1877, 0.25, 0.147], ["Li", "2e", 0.591, 0.25, 0.0933], ["Tl", "2e", 0.1891, 0.25, 0.6226], ["Cl", "2e", 0.519, 0.25, 0.8496], ["Cl", "2e", 0.8377, 0.25, 0.1205], ["Cl", "2e", 0.8744, 0.25, 0.6127]], "relaxed_in": "r²SCAN+rVV10", "starting_structure": "a calculated one from the Alexandria database"}, "ground_state": {"method": "r²SCAN+rVV10", "program": "dft", "energy_above_hull_meV_per_atom": 46, "magnetic_order": "none"}, "notes_on_the_results": {"notes": ["By Löwdin's projections, Cl1's p orbital along the axis of Vzz holds 1.91 electrons, and the two across it 1.93 each on average; Cl2's p orbital along the axis of Vzz holds 1.91 electrons, and the two across it 1.90 each on average; Cl3's p orbital along the axis of Vzz holds 1.83 electrons, and the two across it 1.87 each on average. These counts move charge from anions to cations, so they compare only between sites with like neighbours, and to about 0.03 electron. In our tests an imbalance of under 0.2 electron followed the gradient poorly."]}, "run_times": {"this_property": ["r²SCAN+rVV10 single point with electric field gradients (12 atoms, 108 k-points): 16 s on 16 vCPUs (Intel Xeon).", "r²SCAN+rVV10 single point (12 atoms, 108 k-points): 19 s on 16 vCPUs (Intel Xeon).", "Together these used 9.3 vCPU-minutes."]}}